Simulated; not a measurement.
{"formula": "Co5(TeO3)4Br2", "space_group": "C2/c", "property": "effective masses", "method": {"name": "r²SCAN+U+rVV10 without spin–orbit coupling or phonons, as the bare bands' conductivity masses, averaged over each edge's carriers at 300 K", "program": "The DFT code and BoltzTraP2 26.3.1"}, "notes": ["The layers lie in the bc plane.", "A carrier's mass is the harmonic mean over directions.", "The distance to the next band is the least at one k-point, among the states within 0.1 eV of the edge.", "Spin–orbit coupling on its heavy atoms can change the masses markedly.", "The moments are held in their order, which a real crystal may have lost at 300 K. Another order, even of nearly the same energy, can halve or double a heavy mass.", "Values are capped at 50 mₑ. A heavier mass is only rough, and the interpolation's noise can make it far too light.", "These masses can depend strongly on the U, and with the same U two codes differed by a quarter in one of our tests. Real carriers in such a crystal may hop as small polarons, which are left out.", "Coordinates of k are in the reciprocal axes of the conventional cell.", "The remaining notes are on the crystal's structure and ground state.", "In our tests on oxides, the gap in r²SCAN with a U missed measured ones by 0.5 eV on average, and was about as often too wide as too narrow.", "r²SCAN+U+rVV10 can choose the wrong magnetic order, or give one to a crystal that really has none."], "caution": "Some of these results are doubtful; see the notes after them.", "values": {"electron_mass_mₑ": 12, "electron_masses_by_direction_mₑ": {"along b": 5.5, "at 7° from the normal to the ab plane": 17, "at 7° from a": "over 50"}, "electron_mass_within_layers_mₑ": 9.1, "electron_density_of_states_mass_mₑ": 7.6, "effective_density_of_conduction_states_at_300_K_per_cm3": 5.3e+20, "conduction_bottom_at": "zone-boundary point k = (1, 0, −0.5)", "distance_to_the_next_conduction_band_of_its_spin_eV": 0.0, "hole_mass_mₑ": 6.1, "hole_masses_by_direction_mₑ": {"at 3° from the normal to the ab plane": 3.3, "along b": 6.2, "at 3° from a": 33}, "hole_mass_within_layers_mₑ": 5.5, "hole_density_of_states_mass_mₑ": 4.4, "effective_density_of_valence_states_at_300_K_per_cm3": 2.3e+20, "valence_top_at": "Γ", "distance_to_the_next_valence_band_of_its_spin_eV": 0.03}, "structure": {"cell": {"a": 20.075, "b": 5.258, "c": 16.299, "beta": 124.04}, "sites": [["Co", "4e", 0, 0.2365, 0.25], ["Co", "8f", 0.0082, 0.2201, 0.618], ["Co", "8f", 0.0872, 0.2196, 0.4721], ["Te", "8f", 0.1249, 0.3118, 0.1395], ["Te", "8f", 0.1451, 0.2889, 0.8767], ["Br", "8f", 0.2407, 0.3168, 0.6019], ["O", "8f", 0.0413, 0.1638, 0.1456], ["O", "8f", 0.0634, 0.4951, 0.3673], ["O", "8f", 0.0698, 0.3919, 0.5686], ["O", "8f", 0.0773, 0.0097, 0.8554], ["O", "8f", 0.0938, 0.1388, 0.021], ["O", "8f", 0.1132, 0.34, 0.7477]], "relaxed_in": "r²SCAN+U+rVV10 (U = 2.3 eV on Co)", "starting_structure": "a calculated one from the Materials Project"}, "ground_state": {"method": "r²SCAN+U+rVV10", "program": "dft", "energy_above_hull_meV_per_atom": 0, "magnetic_order": "antiferromagnetic", "kind_of_order_is_decided_in_this_method": false}, "notes_on_the_results": {"notes": ["The conduction band comes within 0.02 eV of its bottom at Γ too.", "Electrons, whose edge lies at the zone-boundary point k = (1, 0, −0.5): 5.49 mₑ along b, 16.8 at 7° from the normal to the ab plane and 89 at 7° from a, with a harmonic mean of 11.9. Within the layers the mass runs from 5.49 mₑ along b to 26.0 along c, with a harmonic mean of 9.07. Their band comes within 0.02 eV of that edge at Γ, where the gap counts as direct. Their density-of-states mass, with all bands and valleys, is 7.62 mₑ. At the edge's own wavevector, the next band of its spin lies 0.09 eV higher. Among the states within 0.1 eV of the edge, that vertical distance falls to zero.", "The remaining notes are on the crystal's structure and ground state.", "The magnetic order is undecided, since the lowest states are too close to rank with confidence.", "The gap depends on the order: in r²SCAN+U+rVV10 and on the same k-points, another state, with a net moment of 3.0 μB per formula unit, has a gap that is 0.08 eV narrower."], "on_the_method": {"known_error": "We have no test on magnets or on bands as narrow as its electrons' and holes', whose masses depend strongly on the functional and the U, and whose real carriers often hop as small polarons."}}, "run_times": {"this_property": ["r²SCAN+U+rVV10 single point with band energies, 8 runs (46 atoms, 81 k-points, spin-polarised): from 1.8 min (bands at 5 k-points) to 9.1 min (bands at 160 k-points) on 16 vCPUs (AMD EPYC), summing to 43 min.", "BoltzTraP2, band interpolation and Boltzmann transport (46 atoms, 32 bands, 149 irreducible k-points): 6 s on 4 vCPUs (Intel Xeon).", "Together these used 11 vCPU-hours."]}}